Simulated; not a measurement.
{"formula": "Cs4TlPb3F12", "space_group": "Im-3m", "property": "plasma frequency and Fermi velocity", "method": {"name": "r²SCAN", "program": "The DFT code and BoltzTraP2 26.3.1", "known_error": "In our tests on 28 metals, its plasma frequencies missed the measured ones by 13% in the median and were mostly too high, most of all in the magnets Fe and FeSn, at 1.7 and 2.6 times the measured."}, "notes": ["BoltzTraP2 interpolated the bands from 29 irreducible k-points. The sums over the Fermi surface are at 300 K, without spin–orbit coupling. The plasma frequency is Drude's, unscreened. All electrons are taken to have one mean free path λ, which isn't calculated. Correlations that make electrons heavier are left out."], "caution": "The crystal's structure or ground state is in some doubt; see the notes after the results.", "values": {"plasma_frequency_eV": 1.52, "rms_fermi_velocity_1e5_m_per_s": 3.44, "resistivity_times_mean_free_path_1e-16_ohm_m2": 75.5}, "structure": {"cell": {"a": 9.607}, "sites": [["Cs", "8c", 0.25, 0.25, 0.25], ["Tl", "2a", 0, 0, 0], ["Pb", "6b", 0, 0.5, 0.5], ["F", "12d", 0.25, 0, 0.5], ["F", "12e", 0.2514, 0, 0]], "relaxed_in": "r²SCAN", "starting_structure": "a calculated one from the Alexandria database"}, "ground_state": {"method": "r²SCAN", "program": "dft", "energy_above_hull_meV_per_atom": 43, "magnetic_order": "none"}, "notes_on_the_results": {"notes": ["On their own k-mesh, these sums have 0.16 states per eV and atom at the Fermi level.", "The remaining notes are on the crystal's structure and ground state.", "The ground state's Fermi level lies about 0.6 eV above a gap of about 0.3 eV, with 1 electron between them for every 20 atoms, and about 0.7 eV below a gap of about 2.5 eV, with 1 hole between them for every 20 atoms.", "In our runs, under 1% of the halogen-rich crystals that began from a measured structure were metals without moments. So the real crystal may distort, split its valences or take moments, and have a gap, though HSE06 seldom opened one in such a metal's own structure."]}, "run_times": {"this_property": ["r²SCAN single point with band energies, 3 runs (20 atoms, 5×5×5 k-mesh): from 15 s (bands at 16 k-points) to 70 s (bands at 320 k-points) on 16 vCPUs (Intel Xeon), summing to 1.7 min.", "BoltzTraP2, band interpolation and Boltzmann transport, 2 runs (20 atoms, 1 band): 2 s (29 irreducible k-points) and 3 s (16 irreducible k-points) on 4 vCPUs (Intel Xeon).", "Together these used 27 vCPU-minutes."]}}